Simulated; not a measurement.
{"formula": "HfZrCTe", "space_group": "R3m", "property": "relaxed structure and formation energy", "method": {"name": "r²SCAN", "program": "dft", "known_error": "On compounds other than oxides and halides in our tests, it missed measured formation enthalpies by 0.06 eV per atom and volumes by 1.6% on average. Its competing phases and elements may have used any of our builds. Put on one zero, their energies agreed within 0.13 meV per atom in nine of ten, but about one magnetic run in fifty ended in another state."}, "notes": ["A learned potential took the relaxation's first steps, and DFT finished it. No distortion of lower symmetry was looked for, except any that an order of spins or orbitals brings, so the crystal may be unstable against one.", "The values with spin–orbit coupling rest on a further run, with no atom moved. All the others leave it out.", "The hull is built from a list of measured and predicted phases of these elements, in the same method. Most of those were relaxed by a learned potential and then loosely by DFT, which in a few left the potential's cell as it was.", "In our tests the cohesive energies of 22 transition metals missed by 0.4 eV per atom on average, and a compound carries its elements' errors in proportion.", "The states at the Fermi level are averaged over about 0.1 eV.", "Our list of phases has no other structure of this formula, so none was compared."], "values": {"formation_energy_eV_per_atom": -0.987, "energy_above_hull_meV_per_atom": 75, "cohesive_energy_eV_per_atom": 6.47, "band_gap_eV": 0.0, "states_at_fermi_level_per_eV_per_atom": 0.16, "unenhanced_sommerfeld_coefficient_mJ_per_K2_per_mol_of_atoms": 0.38, "density_g_per_cm3": 9.51, "volume_Å3_per_atom": 17.87, "magnetic_order": "none", "formation_energy_with_spin_orbit_eV_per_atom": -0.982, "band_gap_with_spin_orbit_eV": 0.0, "states_at_fermi_level_with_spin_orbit_per_eV_per_atom": 0.16, "dimensions_of_bonding": 3, "is_polar": true, "nearest_neighbours_Å": {"Hf–C": 2.3, "Zr–C": 2.42, "Zr–Te": 2.95}, "neighbours": {"Hf": "3 C at 2.30 Å, 3 Te at 2.96 Å, 3 Zr at 3.11 Å and 6 Hf at 3.53 Å [HfC₃Te₃ octahedron, angles 73 to 100°]", "Zr": "3 C at 2.42 Å, 3 Te at 2.95 Å, 3 Hf at 3.11 Å and 6 Zr at 3.53 Å [ZrC₃Te₃ trigonal prism]", "C": "3 Hf at 2.30 Å and 3 Zr at 2.42 Å", "Te": "3 Zr at 2.95 Å and 3 Hf at 2.96 Å"}, "lowest_mixture_of_other_formulas": [{"formula": "HfC", "space_group": "Fm-3m", "share_of_atoms": 0.5, "formation_energy_eV_per_atom": -1.086, "structure_is_from": "the Materials Project"}, {"formula": "ZrTe", "space_group": "P-6m2", "share_of_atoms": 0.5, "formation_energy_eV_per_atom": -1.039, "structure_is_from": "the Materials Project"}], "energy_above_that_mixture_meV_per_atom": 75}, "structure": {"cell": {"a": 3.528, "c": 19.898}, "sites": [["Hf", "3a", 0, 0, 0], ["Zr", "3a", 0, 0, 0.2149], ["C", "3a", 0, 0, 0.6135], ["Te", "3a", 0, 0, 0.4412]], "relaxed_in": "r²SCAN", "before_relaxation": {"source": "a calculated one from the Alexandria database", "space_group": "R3m", "cell": {"a": 3.53, "c": 19.996}, "sites": [["Hf", "3a", 0, 0, 0], ["Zr", "3a", 0, 0, 0.215], ["C", "3a", 0, 0, 0.6132], ["Te", "3a", 0, 0, 0.4413]]}}, "notes_on_the_results": {"notes": ["Through its 3 C and 3 Te, Hf shares a face with 1 Zr, edges with 6 Hf and 3 Zr, and corners with 9 Zr. Through its 3 C and 3 Te, Zr shares a face with 1 Hf, edges with 3 Hf and 6 Zr, and corners with 9 Hf.", "The formation energy is relative to hcp Hf, ω-Zr (lower in r²SCAN than its usual form), graphite and trigonal Te.", "No lower state came from starting with parallel spins.", "Its electrons could fill whole bands, but these overlap the next by at least 0.94 eV."]}, "run_times": {"relaxation_and_ground_state": ["The learned potential PET-MAD, first guess at the structure, which DFT may not use (4 atoms): 9 s on 4 vCPUs (AMD EPYC).", "r²SCAN single point, 4 runs (4 atoms): from 8 s (500 k-points, light settings) to 12 s (500 k-points, spin-polarised, light settings) on 4 vCPUs (Intel Xeon), summing to 41 s.", "r²SCAN relaxation (4 atoms, 578 k-points, 5 steps): 21 s on 4 vCPUs (Intel Xeon).", "r²SCAN relaxation (4 atoms, 3,200 k-points, 6 steps): 34 s on 16 vCPUs (Intel Xeon).", "r²SCAN single point with band energies (4 atoms, 722 k-points, bands at 319 k-points): 26 s on 4 vCPUs (Intel Xeon).", "r²SCAN single point with density of states (4 atoms, 2,048 k-points): 52 s on 4 vCPUs (Intel Xeon).", "r²SCAN+SOC single point with density of states (4 atoms, 2,048 k-points): 23 s on 16 vCPUs (Intel Xeon).", "Together these used 25 vCPU-minutes."]}}